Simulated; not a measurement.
{"material": "amorphous SiO₂/largely crystalline HfO₂ with an oxide layer of Sm, at 10.9×10¹⁴ cations/cm²", "family": "thinner and thicker dipole layers between amorphous silica and largely crystalline hafnia", "design": {"dopant": "Sm", "codopant": null, "share": 50, "cations": 12}, "added_cations_1e14_per_cm2": {"Sm": 10.88}, "method": "Learned potentials made this structure. NEP89 quenched the two films, and PET-MAD relaxed them, and then, with every mass set to 25 u, melted the middle of the stack at 5000 K, held it at 3200 K for 4.5 ps, cooled it to 1400 K in 9 ps and then to 100 K, and relaxed it. r²SCAN in our DFT code at 500 eV (PAW, Γ point, dipole correction) then relaxed it for up to 12 steps, towards 0.12 eV/Å. Atoms tagged 0 stayed where the potentials put them, and those tagged 2 moved as one body. The undoped stacks' and crystalline oxides' values were calculated beforehand in our DFT code, with the same PAW files. A threshold shift is the vacuum step of a blank, which is the same stack with a layer of HfO₂, less this stack's. The learned potential is poor for open 4f shells, so it melted Y in place of Sm, and only the DFT relaxation tells the two apart. There Sm is trivalent, with its 4f electrons held in the core, so their levels are left out of the gap. The blank's layer has as many cations as this one. What HSE06 adds to the blank is taken from a blank with eight. No cell was tested for whether bonds still join the silica to the hafnia.", "check_against_measurements": "At this dose the method failed its check. With La, Al and Y, mean shifts from the blank were 0.37 V off, where predicting no shift gives 0.29, though the three came out in the measured order. From the stack with no layer, which wasn't the check's zero, they were 0.20 V off. The measured values were interpolated or scaled from other doses, and the other elements and quantities are unchecked at this one. No measured shift was compared for Sm.", "limits": "There is no silicon channel, gate metal or fixed charge, and the layer was put at the interface by hand. The potentials have no explicit long-range electrostatics. PET-MAD's energies favour large dipoles more than r²SCAN's do, so it probably exaggerates differences between layers. The slab's free faces can set its gap. The melt's height is fixed by an assumed volume for each oxide, which the added thickness mostly repeats.", "note": "This is one small glass. Its step scatters from glass to glass by 0.6 to 1.2 V, depending on the layer, so only the mean of many is a prediction. A state's shares are as our DFT code divides it among the atoms, and another division would give other shares.", "caution": "Some of these results are doubtful; see the notes after them.", "zero_of_the_shifts": "The blank only adds HfO₂ to HfO₂, which should shift nothing, yet its vacuum step lies 0.41 ± 0.05 V from that of the stack with no layer, for an unknown cause. So the zero of these shifts is unsure by about that much, and those from the blank were mostly more negative than the measured ones.", "threshold_shift_of_all_cells_V": {"mean": -0.687, "standard_error": 0.083, "cells": 125, "mean_from_the_stack_with_no_layer": -0.275}, "r2SCAN": {"vacuum_step_hafnia_less_silica_eV": 0.876, "slab_gap_eV": 3.248, "highest_filled_state_shares": {"O": 0.95, "Si": 0.0, "Hf": 0.01, "Sm": 0.04}, "lowest_empty_state_shares": {"O": 0.66, "Si": 0.33, "Hf": 0.0, "Sm": 0.01}, "threshold_shift_V": -2.425, "largest_force_left_eV_per_angstrom": 0.049, "dopants": {"Sm": {"effective_coordination_number": 5.67, "oxygen_bond_angstrom": 2.33, "share_of_its_oxygens_on_Si": 0.45, "share_of_its_oxygens_on_Hf": 0.52}}, "Si_O_Si_bridges": 40, "oxygens_on_one_Si": 15, "O_O_bonds": 0}, "structure_from_the_learned_potentials": {"cell_angstrom": [10.5, 10.5, 31.0], "elements": "O Si O Si O O O Si O O Si Si O O Si Si O Si O Si O O O O O O Si O O Si Si O Si O O O O O O O O O Si O Si Si Si Si O O O O O O O O Si Si O O O O Si Si O O Si O O O O Si O O Hf O Hf O O O O O O O Hf Hf O Hf O O O O O O O O O O O Hf O Hf O O O Hf Hf O Hf O Hf O O O O Hf O O O O O Hf Hf Hf O Hf O Hf O O O O O Hf Hf O Hf Hf Hf O Hf O Hf O O O Sm O Sm O O Sm Sm Sm O O Sm Sm Sm Sm O O O O O O O Sm O Sm O O O Sm", "tags": "100110101110011100010110001110011100100000011001011110001000101100111110121121111111111222122111222222212111222122212121222111112221211222211122111111111111111111111111111111", "positions_angstrom": [[5.494, 0.142, 17.306], [8.084, 5.656, 6.747], [2.458, 1.23, 7.944], [0.073, 8.962, 14.891], [4.158, 6.218, 10.11], [4.621, 7.228, 5.652], [2.45, 2.758, 10.052], [8.967, 0.831, 7.332], [3.868, 6.804, 12.64], [5.786, 8.468, 10.815], [2.916, 3.179, 11.572], [7.81, 8.662, 6.949], [7.625, 8.585, 8.582], [7.865, 6.812, 10.572], [3.057, 6.252, 11.407], [6.275, 8.878, 9.427], [8.011, 5.58, 8.376], [2.859, 3.557, 5.914], [8.404, 7.239, 6.42], [8.638, 4.482, 12.208], [5.014, 1.647, 7.39], [7.998, 5.66, 13.148], [8.342, 10.238, 12.717], [6.356, 9.006, 6.317], [0.539, 3.223, 8.112], [4.599, 8.04, 8.116], [6.094, 2.512, 11.521], [9.301, 4.754, 10.723], [7.2, 3.649, 11.772], [5.016, 5.669, 6.066], [3.93, 6.607, 8.542], [6.254, 1.293, 12.638], [1.218, 7.372, 9.384], [2.542, 4.743, 11.659], [9.648, 1.973, 6.383], [4.716, 5.544, 7.644], [0.176, 0.24, 11.314], [10.43, 6.488, 9.1], [6.643, 5.344, 5.982], [5.637, 10.237, 8.905], [2.336, 6.854, 8.3], [2.965, 3.714, 7.526], [6.07, 1.26, 8.537], [9.766, 3.746, 13.058], [2.146, 9.06, 16.898], [10.417, 3.417, 6.593], [4.815, 8.59, 6.586], [9.661, 9.588, 12.088], [9.85, 0.458, 8.626], [9.321, 8.982, 10.604], [6.07, 7.516, 13.837], [2.34, 2.317, 12.812], [1.822, 7.154, 10.873], [3.967, 4.629, 5.319], [7.546, 1.38, 7.89], [0.984, 8.976, 9.191], [5.723, 9.843, 15.866], [3.644, 0.997, 6.801], [3.87, 9.921, 6.371], [9.304, 4.615, 6.362], [4.563, 3.036, 11.824], [1.226, 3.705, 5.611], [8.908, 5.98, 9.714], [7.48, 0.761, 13.67], [8.76, 9.914, 6.544], [3.258, 1.998, 5.555], [10.376, 9.985, 9.813], [1.62, 8.505, 15.386], [6.07, 2.051, 9.952], [6.944, 10.496, 14.979], [10.423, 0.049, 15.124], [2.073, 2.758, 8.478], [8.569, 5.292, 21.943], [3.261, 9.126, 23.859], [8.537, 3.951, 20.504], [4.758, 5.283, 21.236], [1.509, 8.011, 24.144], [0.077, 0.033, 19.75], [1.592, 0.029, 21.76], [10.278, 7.832, 20.008], [5.048, 7.721, 22.075], [8.475, 2.574, 22.057], [5.019, 2.096, 21.945], [1.46, 7.846, 21.993], [3.13, 1.426, 21.444], [1.323, 3.917, 19.759], [6.376, 0.064, 19.968], [10.26, 0.098, 25.247], [8.508, 4.196, 25.673], [5.007, 4.195, 25.681], [3.625, 8.466, 17.059], [8.511, 1.39, 25.622], [1.511, 9.45, 25.671], [6.908, 5.211, 16.11], [3.295, 0.112, 19.797], [3.294, 2.97, 19.949], [10.258, 9.126, 23.858], [8.508, 9.448, 25.673], [5.008, 6.639, 25.624], [3.26, 5.346, 25.249], [10.256, 1.349, 23.662], [3.261, 0.095, 25.25], [1.506, 6.64, 25.616], [8.585, 0.108, 21.626], [1.505, 1.391, 25.62], [10.351, 1.176, 21.47], [10.247, 6.485, 21.526], [1.511, 2.578, 21.918], [6.759, 0.096, 25.249], [3.262, 3.876, 23.858], [8.507, 2.76, 24.147], [8.459, 7.774, 21.96], [6.755, 3.877, 23.86], [3.261, 1.349, 23.667], [5.01, 9.447, 25.676], [5.101, 4.284, 16.37], [6.754, 6.6, 23.667], [4.705, 5.19, 18.21], [6.756, 9.128, 23.857], [1.628, 5.381, 21.244], [10.259, 6.598, 23.663], [8.508, 8.011, 24.147], [6.758, 5.345, 25.251], [1.528, 9.12, 20.233], [7.025, 2.553, 19.952], [6.992, 1.308, 18.229], [3.217, 7.887, 20.0], [3.3, 6.617, 21.553], [1.512, 4.198, 25.673], [3.26, 6.599, 23.666], [5.012, 1.39, 25.626], [10.014, 5.255, 16.336], [8.51, 6.637, 25.617], [5.218, 4.067, 19.635], [6.736, 6.594, 21.447], [10.26, 3.874, 23.858], [5.009, 8.009, 24.148], [1.511, 2.76, 24.146], [10.26, 5.346, 25.246], [8.386, 2.435, 17.329], [6.887, 1.253, 21.551], [1.989, 0.163, 17.001], [5.008, 2.759, 24.15], [6.758, 1.351, 23.666], [0.208, 2.677, 15.598], [3.378, 2.784, 16.032], [3.35, 1.6, 17.968], [10.453, 8.754, 13.219], [4.954, 8.826, 18.946], [1.384, 2.644, 18.076], [5.368, 2.72, 17.968], [8.55, 3.698, 15.56], [10.467, 6.599, 17.975], [0.173, 1.87, 13.672], [8.421, 10.411, 18.102], [8.454, 1.91, 14.117], [7.649, 6.997, 15.153], [6.206, 6.63, 11.956], [4.124, 7.521, 14.881], [1.602, 4.188, 16.367], [6.09, 8.322, 16.286], [3.708, 5.487, 15.54], [1.183, 8.485, 18.064], [4.426, 10.111, 14.91], [5.849, 2.952, 14.999], [9.97, 5.226, 19.769], [10.157, 2.695, 20.093], [10.304, 1.08, 17.333], [1.628, 5.268, 18.285], [8.457, 9.215, 19.988], [6.707, 7.806, 19.825], [9.524, 8.055, 15.692], [6.967, 5.108, 19.957], [4.257, 1.81, 14.293]]}, "structure_after_r2SCAN": {"cell_angstrom": [10.5, 10.5, 31.0], "elements": "O Si O Si O O O Si O O Si Si O O Si Si O Si O Si O O O O O O Si O O Si Si O Si O O O O O O O O O Si O Si Si Si Si O O O O O O O O Si Si O O O O Si Si O O Si O O O O Si O O Hf O Hf O O O O O O O Hf Hf O Hf O O O O O O O O O O O Hf O Hf O O O Hf Hf O Hf O Hf O O O O Hf O O O O O Hf Hf Hf O Hf O Hf O O O O O Hf Hf O Hf Hf Hf O Hf O Hf O O O Sm O Sm O O Sm Sm Sm O O Sm Sm Sm Sm O O O O O O O Sm O Sm O O O Sm", "tags": "100110101110011100010110001110011100100000011001011110001000101100111110121121111111111222122111222222212111222122212121222111112221211222211122111111111111111111111111111111", "positions_angstrom": [[5.48, 0.383, 17.013], [8.084, 5.656, 6.747], [2.458, 1.23, 7.944], [0.093, 9.017, 14.742], [4.11, 6.158, 10.084], [4.621, 7.228, 5.652], [2.504, 2.799, 10.014], [8.967, 0.831, 7.332], [3.85, 6.84, 12.568], [5.737, 8.335, 10.743], [3.014, 3.272, 11.492], [7.81, 8.662, 6.949], [7.625, 8.585, 8.582], [7.96, 6.79, 10.596], [3.018, 6.271, 11.377], [6.256, 8.856, 9.413], [8.011, 5.58, 8.376], [2.859, 3.557, 5.914], [8.404, 7.239, 6.42], [8.763, 4.474, 12.083], [5.014, 1.647, 7.39], [8.097, 5.559, 13.105], [8.162, 10.086, 12.544], [6.356, 9.006, 6.317], [0.539, 3.223, 8.112], [4.599, 8.04, 8.116], [6.133, 2.629, 11.408], [9.375, 4.688, 10.575], [7.288, 3.705, 11.623], [5.016, 5.669, 6.066], [3.93, 6.607, 8.542], [6.23, 1.346, 12.429], [1.212, 7.377, 9.369], [2.476, 4.776, 11.649], [9.648, 1.973, 6.383], [4.716, 5.544, 7.644], [0.109, 0.169, 11.318], [10.43, 6.488, 9.1], [6.643, 5.344, 5.982], [5.637, 10.237, 8.905], [2.336, 6.854, 8.3], [2.965, 3.714, 7.526], [6.07, 1.26, 8.537], [9.973, 3.831, 12.875], [2.214, 9.322, 16.594], [10.417, 3.417, 6.593], [4.815, 8.59, 6.586], [9.544, 9.489, 12.019], [9.85, 0.458, 8.626], [9.293, 8.932, 10.504], [6.195, 7.568, 13.663], [2.533, 2.293, 12.657], [1.793, 7.184, 10.862], [3.967, 4.629, 5.319], [7.546, 1.38, 7.89], [0.984, 8.976, 9.191], [5.804, 9.975, 15.681], [3.644, 0.997, 6.801], [3.87, 9.921, 6.371], [9.304, 4.615, 6.362], [4.666, 3.32, 11.666], [1.226, 3.705, 5.611], [8.943, 5.966, 9.684], [7.488, 0.795, 13.413], [8.76, 9.914, 6.544], [3.258, 1.998, 5.555], [10.358, 9.962, 9.798], [1.666, 8.62, 15.137], [6.05, 2.141, 9.864], [6.988, 10.733, 14.827], [10.385, 0.094, 14.807], [2.073, 2.758, 8.478], [8.602, 5.534, 21.642], [3.284, 9.404, 23.555], [8.562, 4.198, 20.195], [4.779, 5.524, 20.986], [1.532, 8.29, 23.841], [0.096, 0.294, 19.478], [1.579, 0.299, 21.518], [10.376, 8.064, 19.741], [5.069, 8.007, 21.73], [8.498, 2.844, 21.756], [5.044, 2.394, 21.624], [1.498, 8.102, 21.721], [3.132, 1.691, 21.201], [1.327, 4.165, 19.445], [6.373, 0.299, 19.712], [10.283, 0.377, 24.944], [8.532, 4.475, 25.37], [5.03, 4.474, 25.377], [3.648, 8.665, 16.833], [8.534, 1.669, 25.319], [1.535, 9.729, 25.367], [6.875, 5.369, 15.997], [3.294, 0.307, 19.597], [3.29, 3.207, 19.705], [10.282, 9.405, 23.554], [8.531, 9.727, 25.37], [5.032, 6.917, 25.32], [3.284, 5.624, 24.946], [10.28, 1.627, 23.359], [3.284, 0.374, 24.946], [1.529, 6.918, 25.312], [8.605, 0.384, 21.365], [1.528, 1.67, 25.316], [10.358, 1.452, 21.198], [10.284, 6.718, 21.246], [1.518, 2.847, 21.631], [6.783, 0.375, 24.946], [3.285, 4.155, 23.555], [8.531, 3.039, 23.844], [8.493, 8.011, 21.676], [6.778, 4.156, 23.556], [3.284, 1.628, 23.364], [5.033, 9.726, 25.373], [5.099, 4.439, 16.181], [6.777, 6.878, 23.364], [4.658, 5.35, 17.995], [6.78, 9.406, 23.554], [1.65, 5.626, 20.939], [10.282, 6.877, 23.359], [8.531, 8.29, 23.843], [6.781, 5.624, 24.948], [1.568, 9.39, 19.997], [7.075, 2.77, 19.661], [6.999, 1.526, 17.967], [3.154, 8.066, 19.693], [3.307, 6.851, 21.271], [1.535, 4.476, 25.369], [3.284, 6.878, 23.362], [5.036, 1.668, 25.322], [9.908, 5.491, 15.948], [8.534, 6.916, 25.314], [5.225, 4.259, 19.431], [6.759, 6.802, 21.176], [10.284, 4.153, 23.554], [5.032, 8.288, 23.845], [1.534, 3.039, 23.842], [10.283, 5.624, 24.943], [8.397, 2.627, 17.1], [6.911, 1.511, 21.272], [2.134, 0.419, 16.457], [5.032, 3.038, 23.846], [6.781, 1.63, 23.362], [0.18, 2.756, 15.36], [3.458, 2.988, 15.79], [3.389, 1.79, 17.752], [10.273, 8.588, 13.139], [4.984, 9.016, 18.765], [1.409, 2.874, 17.801], [5.411, 2.93, 17.729], [8.488, 3.796, 15.201], [10.49, 6.904, 17.658], [0.32, 1.865, 13.421], [8.357, 10.582, 17.765], [8.518, 1.954, 13.61], [7.809, 7.083, 15.072], [6.198, 6.406, 11.912], [4.189, 7.661, 14.722], [1.587, 4.407, 15.996], [6.202, 8.494, 16.15], [3.692, 5.588, 15.317], [1.199, 8.93, 17.785], [4.551, 10.103, 14.647], [5.98, 3.154, 14.763], [9.998, 5.466, 19.471], [10.177, 2.932, 19.78], [10.317, 1.218, 17.125], [1.642, 5.497, 17.952], [8.502, 9.428, 19.717], [6.78, 7.942, 19.529], [9.644, 8.245, 15.761], [6.957, 5.307, 19.701], [4.353, 1.838, 14.171]]}, "notes_on_the_results": {"known_limit": "Where our DFT code holds a lanthanide's 4f shell in the core, it uses pslibrary's PAW files with an added f projector. That projector was set by agreement with VASP, so a repeat in VASP isn't wholly independent. "}, "run_times": ["melt and quench of 2 cells with the learned potential PET-MAD, 64 runs (174 atoms): 2,109 to 6,602 s each on 4 vCPUs (AMD EPYC, Intel Xeon).", "r²SCAN relaxation in our DFT code, 126 runs (174 atoms): 210 to 1,578 s each on 16 vCPUs (AMD EPYC, Intel Xeon).", "HSE06 single point in our DFT code, 4 runs (174 atoms): 785 to 1,140 s each on 16 vCPUs (AMD EPYC, Intel Xeon)."]}